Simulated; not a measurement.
{"formula": "Li2ZnHfO4", "space_group": "I-4m2", "property": "spin–orbit splittings at the band edges", "method": {"name": "r²SCAN with spin–orbit coupling", "program": "dft", "known_error": "In our tests on 11 semiconductors with no atom heavier than tellurium, r²SCAN's split-off energies were typically 5% under the measured ones (in Carrier and Wei, arXiv:cond-mat/0403409), while its gaps are usually too narrow, and its spin splittings have had only one test against measurement (Sakano et al., arXiv:1205.3005)."}, "notes": ["The bands, and so the gap, were made self-consistent with spin–orbit coupling, with no atom moved.", "Coordinates of k are in the reciprocal axes of the conventional cell.", "The remaining notes are on the crystal's structure and ground state.", "The gap in r²SCAN is typically 20 to 30% too narrow, by our tests."], "values": {"r²SCAN_gap_without_the_coupling_eV": 3.3, "r²SCAN_gap_with_the_coupling_eV": 3.29, "valence_top_at": "zone-boundary point k = (0.5, 0.5, 0.5)", "conduction_bottom_at": "Γ", "valence_spin_splitting_meV": 5, "conduction_spin_splitting_meV": 0, "conduction_spin_splitting_coefficient_α_eV_Å": "under 0.05"}, "structure": {"cell": {"a": 4.185, "c": 8.997}, "sites": [["Li", "2a", 0, 0, 0], ["Li", "2c", 0, 0.5, 0.25], ["Zn", "2b", 0, 0, 0.5], ["Hf", "2d", 0, 0.5, 0.75], ["O", "4e", 0, 0, 0.2541], ["O", "4f", 0, 0.5, 0.52]], "relaxed_in": "r²SCAN", "starting_structure": "a calculated one from the Alexandria database"}, "ground_state": {"method": "r²SCAN", "program": "dft", "energy_above_hull_meV_per_atom": 46, "magnetic_order": "none"}, "notes_on_the_results": {"notes": ["Without the coupling, neither edge is a threefold level that lies clear of the other bands, so no split-off energy is given.", "Spins at the valence edge: the band's two branches lie 5.0 meV apart. The edge is a valley away from the k-points at which time reversal makes them meet, so it has no linear coefficient.", "Spins at the conduction edge: the band's two branches lie within 1 meV of each other. Near Γ they have no splitting that is linear in k, or one with a coefficient under 0.05 eV Å. The fit gives about 0.013, which is too small to be resolved here."]}, "run_times": {"this_property": ["r²SCAN+SOC single point with band energies (8 atoms, 128 k-points, with a search for the band edges over many further k-points): 21 s on 16 vCPUs (Intel Xeon)."]}}